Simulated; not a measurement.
{"formula": "ErCu4Au", "space_group": "F-43m", "property": "Mössbauer parameters", "of": {"nucleus": "197Au"}, "method": {"name": "r²SCAN", "program": "our DFT code", "known_error": "In our tests on ten salts, and no alloy, its splittings missed the measured ones by 0.4 mm/s on average, and by as much where they were small."}, "notes": ["The parameters are for atoms at rest. They are calculated with harder PAW data than usual. Velocities are for the γ ray of 77.3 keV.", "The line was fitted to shifts from −1.47 to +2.45 mm/s, so one outside that range may be further off.", "The values leave out spin–orbit coupling.", "The remaining notes are on the crystal's structure and ground state.", "Er is calculated as trivalent, with its 4f electrons held in the core, so their moment and levels are left out. Its PAW file is pslibrary's, regenerated with an added f projector that was set by agreement with VASP.", "The ground state's values with spin–orbit coupling are our DFT code's without it, plus the changes that VASP finds in r²SCAN, since our DFT code can't add it with our PAW files that hold 4f electrons in the core."], "structure": {"cell": {"a": 7.022}, "sites": [["Er", "4a", 0, 0, 0], ["Cu", "16e", 0.6243, 0.6243, 0.6243], ["Au", "4c", 0.25, 0.25, 0.25]], "relaxed_in": "r²SCAN", "starting_structure": "a calculated one from the Materials Project"}, "values": {"sites": {"Au": {"isomer_shift_mm_per_s": null, "quadrupole_splitting_mm_per_s": 0}}}, "ground_state": {"method": "r²SCAN", "program": "our DFT code", "energy_above_hull_meV_per_atom": 0, "magnetic_order_without_4f_moments": "none"}, "notes_on_the_results": {"notes": ["At Au the isomer shift comes out as +2.59 mm/s.", "By Löwdin's projections, Au's d orbitals hold 9.65 electrons. These counts move charge from anions to cations, so they compare only between sites with like neighbours, and to about 0.03 electron.", "The isomer shift is against a source in Pt, from the density at the nucleus by a straight line that is fitted to the measured shifts of 12 sites. It misses those by nearly a fifth of their range, so the shift isn't given as a value. Any hyperfine field from the 4f moments of Er is left out."]}, "run_times": {"this_property": ["Our DFT code, r²SCAN single point with electric field gradients, 2 runs (6 atoms, 800 eV cutoff): 26 s (13×13×13 k-mesh) and 52 s (17×17×17 k-mesh) on 4 vCPUs (AMD EPYC).", "Our DFT code, r²SCAN single point (6 atoms, 1,024 k-points): 17 s on 4 vCPUs (AMD EPYC).", "Together these used 6.3 vCPU-minutes."]}}